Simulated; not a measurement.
{"formula": "Cu2MgSnTe4", "space_group": "I-4", "property": "point defect", "of": {"defect": "Sb on Sn's site"}, "method": {"name": "HSE06 supercell at one k-point, with the atoms held where r²SCAN+rVV10 left them after a search in PBEsol, and corrected for its size", "program": "VASP 6.6.1, with our DFT code for the band gap and the permittivities, our DFT code for the step to the valence-band top, and pydefect 0.10.1 for the correction", "known_error": "Twenty donors' levels were 0.13 eV from measured ones on average, but the eight deeper than 0.1 eV were 0.3 off and the worst 1.2. Any check of this hybrid's levels against measurement, here or in the notes, used r²SCAN's step from the supercell's highest filled level to the valence-band top. None was repeated with the hybrid's own step, which is used here. That step is calculated in our DFT code, and is taken to be the same in VASP."}, "notes": ["Charges from +1 to −1 were calculated, in a supercell of 48 atoms whose images lie 11.6 Å apart. There, at one mean-value k-point, away from Γ, VASP relaxed eleven defect structures with PBEsol, and then, with r²SCAN+rVV10, the best at each charge that the defect held. A relaxation stops, often at its first step in the second functional, once it is predicted to gain under 4 meV more in the first or 8 meV in the second, and that gain is counted. One that runs out of steps may have up to 50 meV left. The size correction (after Kumagai and Oba) uses a static permittivity of 11.8 to 12.0 by axis, from our DFT code's perturbation theory with r²SCAN. That functional gives this crystal a direct gap of only 0.30 eV, so the permittivity is a rough one, from a coarse k-mesh that avoids the points of high symmetry.", "Only the nearest neighbours are listed, so longer bonds may be left out.", "The remaining notes are on the crystal's structure and ground state.", "The ground state's two gaps alone don't show whether spin–orbit coupling has inverted the bands.", "r²SCAN+rVV10 puts Cu's and Ag's filled d levels too high, so such a compound's gap is typically 0.6 to 1.1 eV too narrow, and can close.", "With spin–orbit coupling a gap in r²SCAN+rVV10 is usually too narrow, unless the bands are inverted, so it needn't be nearer the real one than the gap without."], "caution": "Some of these results are doubtful; see the notes after them.", "values": {"host_band_gap_eV": 0.71, "stable_charges": [1, 0], "transition_levels": [{"charges": "+1/0", "above_valence_band_eV": 0.26, "below_conduction_band_eV": 0.45}]}, "structure": {"cell": {"a": 6.178, "c": 12.358}, "sites": [["Cu", "2a", 0, 0, 0], ["Cu", "2c", 0, 0.5, 0.25], ["Mg", "2b", 0, 0, 0.5], ["Sn", "2d", 0, 0.5, 0.75], ["Te", "8g", 0.2196, 0.2509, 0.1233]], "relaxed_in": "r²SCAN+rVV10", "starting_structure": "a calculated one from the Open Quantum Materials Database"}, "ground_state": {"method": "r²SCAN+rVV10", "program": "our DFT code", "energy_above_hull_meV_per_atom": 30, "magnetic_order": "none"}, "notes_on_the_results": {"notes": ["VASP then ran HSE06 on three of the defect's structures and on the perfect cell, with the atoms held. Those are the states that were stable in r²SCAN or might become so, and the hybrid hasn't tested any other charge. The valence-band top is the perfect cell's highest level, moved by HSE06's own step from its k-point to the true top, and the gap of 0.7 eV is HSE06's by our DFT code. These values leave out spin–orbit coupling, which narrows the ground state's gap by 0.15 eV. The step from the perfect cell's highest filled level to the valence-band top is 0.36 eV, by two HSE06 runs in our DFT code on r²SCAN+rVV10's structures: the perfect supercell at its one k-point, and the crystal's own cell on a k-mesh. Having only one k-point shifts that level, usually downwards through the exact exchange, and counting the step from it cancels that error.", "As the Fermi level rises through the gap, the defect's charge goes from +1 to 0. (+1/0) lies 0.26 eV above the valence-band top and 0.45 eV below the conduction-band bottom. No negative state was found to be stable in the gap (though the crossing (0/−1) lies only 0.02 eV inside the conduction band).", "Counting from the valence-band top, the study from r²SCAN+rVV10's energies, in the same gap, has (+1/0) at 0.32 eV.", "At a charge of +1, it has 4 Te at 2.84 Å, where Sn had 4 Te at 2.80 Å. At a charge of 0, with one unpaired electron and 69% of the atoms' spin on four Te and one Sb, it has 4 Te at 2.88 Å, where Sn had 4 Te at 2.80 Å.", "Not every starting structure settled in the search for a distortion that traps an electron at a charge of +1, so a lower state at a charge of 0 may have been missed."]}, "run_times": {"this_property": ["Our DFT code, r²SCAN single point, 2 runs (8 atoms): 8 s (36 k-points) and 13 s (144 k-points) on 4 vCPUs (AMD EPYC).", "Our DFT code, r²SCAN single point with band energies, 3 runs (8 atoms, 5×5×5 k-mesh): from 11 s (bands at 3 k-points) to 29 s (bands at 80 k-points) on 4 vCPUs (AMD EPYC), summing to 53 s.", "Our DFT code, HSE06 single point with band energies, 2 runs (8 atoms, 75 k-points): 70 s (bands at 3 k-points) and 91 s (bands at 2 k-points) on 16 vCPUs.", "Our DFT code, HSE06 single point (8 atoms, 75 k-points): 54 s on 16 vCPUs (Intel Xeon).", "Our DFT code, r²SCAN single point with band energies (8 atoms, 75 k-points, bands at 4 k-points): 14 s on 4 vCPUs (Intel Xeon).", "Our DFT code, r²SCAN DFPT permittivity and Born charges with their ground state (8 atoms, 32 k-points): 14 min on 4 vCPUs (Intel Xeon).", "Our DFT code, r²SCAN DFPT Γ-point phonons with their ground state (8 atoms, 32 k-points): 14 min on 16 vCPUs (Intel Xeon).", "pydefect, finite-size charge corrections, 12 runs: 2 to 3 s each on 4 vCPUs, summing to 26 s.", "Our DFT code, HSE06 single point of the perfect supercell for the step to the valence-band top (48 atoms, 1 k-point): 11 s on 16 vCPUs (Intel Xeon).", "Our DFT code, HSE06 single point with band edges for the step to the valence-band top (8 atoms, 100 k-points): 23 s on 16 vCPUs (Intel Xeon).", "Its runs, timed or not, include those on the perfect crystal, and the semilocal search for the defect's structures."]}}